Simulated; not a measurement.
{"formula": "Mg2NbPd9", "space_group": "P4/mmm", "property": "orbital make-up of the electronic states", "method": {"name": "r²SCAN, with Löwdin's projections of the states", "program": "our DFT code", "known_error": "In our tests on 61 crystals, our DFT code and VASP agreed within 0.05 eV on a centre and 1 point on a share nine times in ten, but another choice of orbitals often changes a share by 10 to 60% of itself, and typically moves a centre by 0.1 eV, or by 0.3 for an early metal's d and 0.7 for a metal's p."}, "notes": ["Our DFT code projects the states on free atoms' orbitals, made orthogonal by Löwdin's method, and our own script averages over energy, so counts and shares are approximate.", "A shell's centre is the mean energy of the middle 80% of its filled states, over all its element's atoms, and its marks are the means around their 10% and 90% points. Its count includes its share of the bonds, so a formally empty shell has one too.", "Energies are from the Fermi level, and states are counted down to −12 eV, or −17 for Nb 4d. A shell may have gaps between its marks, so its centre is a mean and needn't be a level. Weight in a distant band can pull a mark far out, and the centre too.", "Densities of states are of both spins, and are converged to about 5%, except beside narrow peaks and in dips. Those at the Fermi level are averaged over about 0.1 eV, so beside a steep edge they take in its tail.", "The rest of the states lies in shells that aren't named, such as most elements' outer s, or in no orbital, as between the atoms. Most metals' empty p shells aren't projected on, so their neighbours' counts and shares take in part of that weight."], "structure": {"cell": {"a": 3.932, "c": 11.824}, "sites": [["Mg", "2g", 0, 0, 0.3362], ["Nb", "1a", 0, 0, 0], ["Pd", "1c", 0.5, 0.5, 0], ["Pd", "2e", 0, 0.5, 0.5], ["Pd", "2h", 0.5, 0.5, 0.3297], ["Pd", "4i", 0, 0.5, 0.1617]], "relaxed_in": "r²SCAN", "starting_structure": "a calculated one from the Alexandria database"}, "values": {"filled_shells": {"Nb 4d": {"electrons_per_atom": 4.0, "centre_eV": -3.21, "lower_mark_eV": -5.3, "upper_mark_eV": -0.5}, "Pd 4d": {"electrons_per_atom": 9.4, "centre_eV": -2.75, "lower_mark_eV": -4.7, "upper_mark_eV": -0.9}}, "states_at_the_fermi_level_per_eV_per_atom": 0.64, "mean_states_per_eV_per_atom_in_ranges_from_the_fermi_level": {"−1.5 to 0 eV": 1.16, "−0.3 to 0 eV": 1.02, "0 to 0.3 eV": 0.42, "0 to 1.5 eV": 0.41}, "shares_at_the_fermi_level_percent": {"Pd 4d": 72, "Nb 4d": 9, "the rest": 20}, "states_at_the_fermi_level_per_eV_per_atom_of_its_element": {"Nb 4d": 0.65, "Pd 4d": 0.61}}, "ground_state": {"method": "r²SCAN", "program": "our DFT code", "energy_above_hull_meV_per_atom": 17, "magnetic_order": "none"}, "notes_on_the_results": {"notes": ["Within 1.5 eV of the Fermi level the density of states, per eV and atom and averaged over about 0.1 eV, is highest (2.08) at the lower end of that range. Within 1.5 eV of the Fermi level it is lowest (0.21) at +0.50 eV."]}, "run_times": {"this_property": ["Our DFT code, r²SCAN single point with density of states (12 atoms, 243 k-points, 1,734-point k-mesh for the density of states): 21 s on 16 vCPUs (AMD EPYC)."]}}